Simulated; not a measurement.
{"series": "Loss of OMe from M(OMe) as a radical, in the gas", "what_changes": "the central atom, M", "about": "These values are gathered from the members' own records, and the series may have further members that aren't given here. A pair of members is compared in the methods that have both. The methods disagree on it if two put it in opposite orders, each by more than any stated margin, and it's otherwise too close to tell if one is within that margin. Signs are counted likewise. A percentage is null where the mean size is within the margin. Agreement between methods doesn't show that they're right.", "quantities": [{"quantity": "the reaction's enthalpy at 298 K, in kJ/mol", "methods_and_checks": [{"for": ["Li(OMe)", "Ga(OMe)", "In(OMe)"], "about": "Single points, in Gaussian bases, on PBE0-D3(BJ) structures, with shared vibrational and spin–orbit terms. CCSD(T) is in a triple-zeta basis, with MP2's correction to quadruple zeta. A member may never have been made. The check that follows covers only the members that are marked as within it. On 36 measured main-group bond enthalpies (nearly all to H, halogens or alkyls, and none of them to Ga or In), ωB97M-V is off by a mean of 10 kJ/mol (3.1%), and passes the marks that were set beforehand."}, {"for": ["Cu(OMe)", "Ag(OMe)"], "about": "Single points, in Gaussian bases, on PBE0-D3(BJ) structures, with shared vibrational and spin–orbit terms. CCSD(T) is in a triple-zeta basis, with MP2's correction to quadruple zeta. A member may never have been made. The check that follows covers only the members that are marked as within it. On 30 measured transition metals' bond enthalpies (nearly all to F, Cl or methyl, and none of them to Zr or Hf), ωB97M-V is off by a mean of 18 kJ/mol (4.8%), and passes the marks that were set beforehand."}], "members": [{"member": "Li(OMe)", "ωB97M-V": 372.9, "PBE0-D3(BJ)": 345.4, "r²SCAN-D4": 347.2, "ωB97M(2)": 368.4, "CCSD(T)": 378.0}, {"member": "Cu(OMe)", "note": "CCSD(T) is unsure for Cu(OMe), whose T1 diagnostic is 0.041. The DFT code warned of Cu in CCSD(T) (reference not lowest), so that method's value is less sure.", "ωB97M-V": 242.9, "PBE0-D3(BJ)": 220.3, "r²SCAN-D4": 242.6, "ωB97M(2)": 253.0, "CCSD(T)": 258.5}, {"member": "Ag(OMe)", "ωB97M-V": 175.5, "PBE0-D3(BJ)": 150.8, "r²SCAN-D4": 161.9, "ωB97M(2)": 173.7, "CCSD(T)": 176.0}, {"member": "Ga(OMe)", "ωB97M-V": 388.8, "PBE0-D3(BJ)": 376.8, "r²SCAN-D4": 382.0, "ωB97M(2)": 400.2, "CCSD(T)": 398.1}, {"member": "In(OMe)", "note": "In has a degenerate ground state, whose spin–orbit lowering (about 19 kJ/mol to first order) is treated only roughly, and may be missed in part or wholly. Every method shares that error.", "ωB97M-V": 324.8, "PBE0-D3(BJ)": 313.4, "r²SCAN-D4": 318.1, "ωB97M(2)": 335.1, "CCSD(T)": 333.6}], "agreement": {"margin": 4.0, "all methods": {"on_each_member's_sign": {"agree": 5, "disagree": 0}, "on_each_pair's_order": {"agree": 10, "disagree": 0}}, "PBE0-D3(BJ) against ωB97M-V": {"on_each_member's_sign": {"agree": 5, "disagree": 0}, "on_each_pair's_order": {"agree": 10, "disagree": 0}, "mean_difference": -19.6, "mean_absolute_difference_as_percent_of_the_mean_size": 6.5, "mean_absolute_difference_in_changes_between_members_as_percent_of_their_mean_size": 8.1}, "r²SCAN-D4 against ωB97M-V": {"on_each_member's_sign": {"agree": 5, "disagree": 0}, "on_each_pair's_order": {"agree": 10, "disagree": 0}, "mean_difference": -10.6, "mean_absolute_difference_as_percent_of_the_mean_size": 3.5, "mean_absolute_difference_in_changes_between_members_as_percent_of_their_mean_size": 10.4}, "ωB97M(2) against ωB97M-V": {"on_each_member's_sign": {"agree": 5, "disagree": 0}, "on_each_pair's_order": {"agree": 10, "disagree": 0}, "mean_difference": 5.1, "mean_absolute_difference_as_percent_of_the_mean_size": 2.5, "mean_absolute_difference_in_changes_between_members_as_percent_of_their_mean_size": 7.9}, "CCSD(T) against ωB97M-V": {"on_each_member's_sign": {"agree": 5, "disagree": 0}, "on_each_pair's_order": {"agree": 10, "disagree": 0}, "mean_difference": 7.86, "mean_absolute_difference_as_percent_of_the_mean_size": 2.6, "mean_absolute_difference_in_changes_between_members_as_percent_of_their_mean_size": 6.2}}}, {"quantity": "the length of the bond that breaks, in Å", "methods_and_checks": ["Relaxed in PBE0-D3(BJ), in the DFT code. On 33 measured gas-phase bond lengths, PBE0-D3(BJ) is off by a mean of 0.009 Å (0.5%), and passes the marks that were set beforehand."], "members": [{"member": "Li(OMe)", "PBE0-D3(BJ)": 1.58}, {"member": "Cu(OMe)", "PBE0-D3(BJ)": 1.766}, {"member": "Ag(OMe)", "PBE0-D3(BJ)": 2.019}, {"member": "Ga(OMe)", "PBE0-D3(BJ)": 1.787}, {"member": "In(OMe)", "PBE0-D3(BJ)": 2.004}]}]}